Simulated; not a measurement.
{"material": "amorphous SiO₂/largely crystalline HfO₂ with an oxide layer of 50% V and 50% Y", "family": "dipole layers between amorphous silica and largely crystalline hafnia", "design": {"dopant": "V", "codopant": "Y", "share": 50}, "added_cations_1e14_per_cm2": {"V": 3.63, "Y": 3.63}, "method": "Learned potentials made this structure. NEP89 quenched the two films, and PET-MAD relaxed them, and then, with every mass set to 25 u, melted the middle of the stack at 5000 K, held it at 3200 K for 4.5 ps, cooled it to 1400 K in 9 ps and then to 100 K, and relaxed it. r²SCAN at 500 eV (PAW, Γ point, dipole correction) then relaxed it for up to 12 steps, towards 0.12 eV/Å. Atoms tagged 0 stayed where the potentials put them, and those tagged 2 moved as one body. The undoped stacks' and crystalline oxides' values were calculated beforehand in the DFT code, with the same PAW files. A threshold shift is the vacuum step of a blank, which is the same stack with a layer of HfO₂, less this stack's.", "check_against_measurements": "This method missed its check: for six elements, differences between mean shifts were 0.32 V off, where 0.25 was allowed and predicting no change gives 0.44. That supports a large change's direction, and not its size. The other quantities are unchecked. No measured shift was compared for V. Measured with Y alone, in other stacks: −0.14 V for 0.1 nm of its oxide, and −0.22 V for 0.7 nm (Zheng et al., IEEE Transactions on Electron Devices, 2022).", "limits": "There is no silicon channel, gate metal or fixed charge, and the layer was put at the interface by hand. The potentials have no explicit long-range electrostatics. PET-MAD's energies favour large dipoles more than r²SCAN's do, so it probably exaggerates differences between layers. The slab's free faces can set its gap. The melt's height is fixed by an assumed volume for each oxide, which the added thickness mostly repeats.", "note": "This is one small glass. Its step scatters from glass to glass by 0.6 to 1.2 V, depending on the layer, so only the mean of many is a prediction. A state's shares are as the DFT code divides it among the atoms, and another division would give other shares.", "zero_of_the_shifts": "The blank only adds HfO₂ to HfO₂, which should shift nothing, yet its vacuum step lies 0.26 ± 0.05 V from that of the stack with no layer, for an unknown cause. So the zero of these shifts is unsure by about that much, and those from the blank were mostly more negative than the measured ones. This layer's mean shift is negative from the blank and positive from the stack with no layer, so the calculation doesn't show which way it moves a threshold.", "threshold_shift_of_all_cells_V": {"mean": -0.261, "standard_error": 0.068, "cells": 127, "mean_from_the_stack_with_no_layer": 0.007}, "r2SCAN": {"vacuum_step_hafnia_less_silica_eV": -1.134, "slab_gap_eV": 1.914, "highest_filled_state_shares": {"O": 0.95, "Si": 0.04, "Hf": 0.0, "V": 0.0, "Y": 0.01}, "lowest_empty_state_shares": {"O": 0.24, "Si": 0.02, "Hf": 0.0, "V": 0.74, "Y": 0.01}, "threshold_shift_V": -0.727, "largest_force_left_eV_per_angstrom": 0.275, "dopants": {"V": {"effective_coordination_number": 3.73, "oxygen_bond_angstrom": 1.71, "share_of_its_oxygens_on_Si": 0.25, "share_of_its_oxygens_on_Hf": 0.56}, "Y": {"effective_coordination_number": 5.41, "oxygen_bond_angstrom": 2.252, "share_of_its_oxygens_on_Si": 0.52, "share_of_its_oxygens_on_Hf": 0.43}}, "Si_O_Si_bridges": 42, "oxygens_on_one_Si": 12, "O_O_bonds": 0}, "structure_from_the_learned_potentials": {"cell_angstrom": [10.5, 10.5, 29.0], "elements": "O O O O Si O Si O O O O O Si O O Si Si Si O Si Si O O O Si O Si O O Si O O O Si O O O O O Si Si O O Si O O O O O Si Si O O O O O O Si Si O Si O O O Si Si O O Si O O Si O Hf Hf O O O O O O O O O O O O Hf O O Hf Hf O O O Hf Hf O O Hf O Hf Hf O Hf Hf Hf Hf O O Hf O Hf O O O O O O O O O O Hf O O O O Hf Hf Hf Hf O O O O Hf O Hf O O Hf O O O O V O O O Y Y Y O V O O O O O Y V O V O O O O", "tags": "010011110010000101000110111100010010000011101100100010111111000110101101212112222211122112221222111211121121112222121111211121222112122222212111111111111111111111111111", "positions_angstrom": [[7.958, 3.794, 7.367], [6.298, 8.724, 9.737], [5.118, 6.359, 5.067], [9.864, 5.05, 5.816], [3.11, 9.174, 9.34], [1.088, 1.473, 11.892], [3.633, 4.038, 10.812], [7.1, 10.03, 11.868], [9.252, 0.925, 7.519], [0.346, 1.408, 5.386], [4.738, 9.323, 11.851], [6.62, 9.999, 7.381], [1.799, 3.466, 8.33], [5.679, 4.941, 7.156], [5.818, 0.955, 5.208], [6.715, 8.267, 15.383], [1.825, 1.175, 6.063], [6.162, 8.831, 11.342], [1.164, 7.209, 6.274], [4.845, 2.131, 5.759], [5.746, 4.946, 5.523], [6.498, 3.581, 9.414], [7.171, 2.26, 11.685], [1.703, 10.051, 6.069], [3.173, 9.389, 12.144], [10.218, 3.828, 12.084], [7.695, 6.319, 11.492], [6.986, 4.862, 11.62], [5.318, 7.782, 7.397], [0.31, 5.913, 6.848], [3.46, 8.271, 5.722], [2.488, 3.623, 11.923], [8.858, 8.914, 8.548], [5.643, 9.071, 8.33], [3.578, 7.69, 9.83], [2.117, 8.838, 8.147], [7.311, 4.863, 5.058], [4.976, 3.59, 5.007], [1.847, 2.175, 7.351], [2.095, 8.552, 6.549], [9.321, 7.452, 9.176], [2.559, 3.8, 19.129], [7.956, 0.717, 9.718], [9.296, 1.217, 5.889], [8.907, 6.462, 12.505], [3.148, 3.734, 9.257], [4.357, 10.012, 8.648], [9.771, 6.56, 7.873], [8.116, 6.614, 9.923], [6.4, 3.652, 7.84], [5.002, 7.804, 5.797], [8.697, 2.614, 5.313], [10.402, 7.826, 10.268], [8.28, 0.032, 5.34], [10.412, 0.126, 9.877], [9.205, 0.816, 12.157], [4.133, 5.557, 11.068], [9.122, 10.487, 8.84], [7.8, 0.851, 11.312], [1.617, 5.926, 10.941], [6.719, 10.214, 5.744], [3.318, 1.574, 5.485], [5.481, 2.404, 7.269], [0.301, 9.489, 12.517], [0.123, 0.209, 11.478], [8.514, 4.124, 5.871], [2.518, 9.892, 10.684], [6.064, 8.851, 5.119], [6.418, 3.508, 11.012], [6.539, 7.401, 11.935], [1.253, 4.799, 7.58], [2.994, 6.714, 10.989], [6.253, 2.375, 22.169], [9.179, 9.313, 19.873], [7.718, 2.372, 23.562], [9.612, 9.973, 17.966], [7.635, 1.842, 18.756], [1.0, 5.875, 22.173], [1.0, 9.38, 22.169], [1.002, 2.378, 22.179], [8.976, 9.388, 21.972], [3.764, 7.629, 23.928], [10.045, 0.609, 20.386], [0.098, 1.894, 18.139], [6.645, 3.79, 16.642], [6.57, 4.12, 23.991], [3.727, 9.389, 21.973], [10.017, 2.768, 16.33], [6.903, 6.661, 15.426], [3.762, 4.127, 23.939], [5.14, 7.623, 22.463], [7.722, 5.872, 23.561], [9.823, 7.479, 20.202], [1.325, 7.628, 23.981], [8.978, 2.376, 21.98], [5.134, 0.625, 22.461], [8.096, 5.36, 16.385], [2.475, 0.585, 19.054], [0.617, 0.902, 15.578], [10.384, 0.628, 22.464], [4.774, 0.626, 20.356], [6.635, 3.722, 18.889], [3.578, 9.489, 19.91], [6.575, 7.623, 23.987], [2.762, 6.298, 20.002], [7.687, 0.166, 17.497], [7.722, 9.377, 23.558], [3.709, 2.352, 19.788], [4.375, 9.101, 18.01], [3.04, 0.208, 16.267], [2.472, 5.875, 23.558], [6.249, 9.374, 22.173], [2.471, 2.376, 23.567], [9.01, 4.127, 23.935], [4.776, 2.585, 17.997], [1.318, 0.625, 23.991], [1.262, 8.692, 17.377], [8.067, 4.063, 20.138], [10.368, 8.229, 15.081], [0.012, 4.07, 20.366], [9.009, 0.624, 23.937], [9.143, 4.194, 15.251], [5.146, 3.826, 20.248], [9.562, 5.578, 19.393], [6.567, 0.625, 23.987], [9.462, 6.689, 17.287], [3.76, 0.628, 23.935], [1.322, 4.129, 23.993], [10.387, 7.628, 22.46], [9.41, 2.467, 19.752], [1.1, 0.227, 17.532], [10.386, 4.125, 22.467], [3.779, 6.174, 18.366], [8.977, 5.878, 21.976], [9.014, 7.629, 23.929], [3.73, 5.873, 21.975], [2.471, 9.38, 23.557], [3.727, 2.38, 21.981], [5.134, 4.122, 22.466], [9.282, 4.06, 17.854], [6.251, 5.871, 22.176], [2.264, 4.841, 17.382], [4.794, 7.744, 20.344], [7.35, 9.352, 19.292], [7.002, 8.728, 16.938], [5.085, 8.746, 15.275], [4.548, 9.909, 16.489], [4.866, 3.138, 11.293], [5.76, 0.544, 16.689], [1.466, 3.385, 16.177], [5.915, 7.484, 18.536], [9.453, 10.181, 14.325], [0.323, 7.216, 12.208], [0.684, 3.16, 9.537], [4.987, 3.222, 16.365], [7.182, 5.698, 18.379], [7.653, 9.136, 14.458], [4.041, 4.583, 16.306], [2.147, 8.117, 20.096], [4.48, 2.331, 15.032], [2.469, 1.564, 14.477], [0.906, 3.164, 11.284], [1.08, 5.863, 18.811], [0.39, 7.496, 16.503], [2.864, 10.352, 13.358], [2.727, 7.782, 12.283], [1.468, 6.273, 16.082], [8.602, 1.158, 16.01]]}, "structure_after_r2SCAN": {"cell_angstrom": [10.5, 10.5, 29.0], "elements": "O O O O Si O Si O O O O O Si O O Si Si Si O Si Si O O O Si O Si O O Si O O O Si O O O O O Si Si O O Si O O O O O Si Si O O O O O O Si Si O Si O O O Si Si O O Si O O Si O Hf Hf O O O O O O O O O O O O Hf O O Hf Hf O O O Hf Hf O O Hf O Hf Hf O Hf Hf Hf Hf O O Hf O Hf O O O O O O O O O O Hf O O O O Hf Hf Hf Hf O O O O Hf O Hf O O Hf O O O O V O O O Y Y Y O V O O O O O Y V O V O O O O", "tags": "010011110010000101000110111100010010000011101100100010111111000110101101212112222211122112221222111211121121112222121111211121222112122222212111111111111111111111111111", "positions_angstrom": [[7.958, 3.794, 7.367], [6.319, 8.73, 9.729], [5.118, 6.359, 5.067], [9.864, 5.05, 5.816], [3.127, 9.129, 9.32], [1.166, 1.59, 11.726], [3.644, 3.963, 10.902], [7.29, 9.959, 11.858], [9.252, 0.925, 7.519], [0.346, 1.408, 5.386], [4.81, 9.333, 11.819], [6.62, 9.999, 7.381], [1.799, 3.466, 8.33], [5.679, 4.941, 7.156], [5.818, 0.955, 5.208], [6.346, 7.974, 15.02], [1.825, 1.175, 6.063], [6.231, 8.82, 11.334], [1.164, 7.209, 6.274], [4.845, 2.131, 5.759], [5.746, 4.946, 5.523], [6.485, 3.57, 9.413], [7.152, 2.209, 11.663], [1.703, 10.051, 6.069], [3.228, 9.297, 12.089], [10.182, 3.862, 11.988], [7.702, 6.291, 11.468], [7.002, 4.832, 11.61], [5.318, 7.782, 7.397], [0.31, 5.913, 6.848], [3.46, 8.271, 5.722], [2.543, 3.571, 12.066], [8.858, 8.914, 8.548], [5.643, 9.071, 8.33], [3.533, 7.605, 9.77], [2.117, 8.838, 8.147], [7.311, 4.863, 5.058], [4.976, 3.59, 5.007], [1.847, 2.175, 7.351], [2.095, 8.552, 6.549], [9.34, 7.449, 9.17], [2.21, 3.359, 18.398], [7.94, 0.696, 9.661], [9.296, 1.217, 5.889], [8.914, 6.461, 12.474], [3.082, 3.657, 9.36], [4.357, 10.012, 8.648], [9.771, 6.56, 7.873], [8.124, 6.621, 9.914], [6.4, 3.652, 7.84], [5.002, 7.804, 5.797], [8.697, 2.614, 5.313], [10.478, 7.748, 10.223], [8.28, 0.032, 5.34], [10.467, 0.171, 9.75], [9.282, 0.936, 11.996], [4.145, 5.496, 11.047], [9.134, 10.482, 8.808], [7.843, 0.855, 11.245], [1.612, 5.739, 10.954], [6.719, 10.214, 5.744], [3.318, 1.574, 5.485], [5.481, 2.404, 7.269], [0.298, 9.53, 12.288], [0.205, 0.318, 11.337], [8.514, 4.124, 5.871], [2.567, 9.847, 10.66], [6.064, 8.851, 5.119], [6.427, 3.478, 11.007], [6.548, 7.374, 11.919], [1.253, 4.799, 7.58], [2.976, 6.608, 10.931], [5.969, 2.005, 21.457], [8.982, 9.033, 19.132], [7.434, 2.003, 22.85], [9.328, 9.651, 17.16], [7.364, 1.597, 17.995], [0.716, 5.506, 21.46], [0.716, 9.01, 21.457], [0.719, 2.009, 21.466], [8.692, 9.019, 21.259], [3.48, 7.259, 23.216], [9.842, 0.274, 19.665], [-0.191, 1.649, 17.477], [6.322, 3.64, 16.008], [6.286, 3.751, 23.279], [3.443, 9.02, 21.26], [9.64, 2.492, 15.674], [6.523, 6.376, 14.9], [3.478, 3.757, 23.226], [4.856, 7.254, 21.75], [7.438, 5.502, 22.848], [9.489, 7.136, 19.531], [1.041, 7.258, 23.269], [8.694, 2.006, 21.267], [4.85, 0.256, 21.749], [7.858, 5.12, 15.758], [2.137, 0.265, 18.49], [0.302, 0.698, 14.976], [10.1, 0.259, 21.752], [4.478, 0.246, 19.639], [6.353, 3.391, 18.212], [3.252, 9.142, 19.215], [6.291, 7.254, 23.275], [2.317, 5.921, 19.392], [7.345, -0.197, 16.841], [7.439, 9.007, 22.846], [3.416, 1.977, 19.087], [3.927, 8.743, 17.295], [2.69, 0.144, 15.834], [2.188, 5.506, 22.846], [5.966, 9.005, 21.46], [2.187, 2.007, 22.854], [8.726, 3.758, 23.223], [4.513, 2.28, 17.307], [1.034, 0.256, 23.278], [1.038, 8.417, 16.854], [7.75, 3.702, 19.508], [10.24, 8.047, 14.488], [-0.316, 3.724, 19.682], [8.725, 0.255, 23.224], [8.825, 3.95, 14.585], [4.838, 3.488, 19.558], [9.13, 5.255, 18.812], [6.283, 0.256, 23.275], [9.193, 6.492, 16.607], [3.476, 0.259, 23.222], [1.038, 3.76, 23.281], [10.103, 7.259, 21.747], [9.093, 2.118, 19.079], [0.812, -0.009, 16.888], [10.102, 3.755, 21.755], [3.33, 5.768, 17.72], [8.693, 5.508, 21.263], [8.73, 7.26, 23.216], [3.446, 5.504, 21.263], [2.187, 9.01, 22.844], [3.443, 2.011, 21.268], [4.85, 3.752, 21.754], [8.955, 3.824, 17.174], [5.967, 5.502, 21.464], [1.87, 4.486, 16.739], [4.501, 7.384, 19.616], [7.203, 9.518, 18.733], [6.523, 8.296, 16.622], [4.744, 8.418, 14.719], [4.115, 9.666, 15.841], [4.893, 3.077, 11.316], [5.408, 0.181, 16.074], [1.121, 3.126, 15.437], [5.28, 6.86, 17.734], [9.174, 10.005, 13.915], [0.336, 7.234, 12.228], [0.593, 3.221, 9.471], [4.71, 2.99, 15.706], [6.949, 5.417, 17.818], [7.379, 9.01, 14.408], [3.647, 4.271, 15.643], [1.822, 7.743, 19.495], [4.304, 2.063, 14.391], [2.156, 1.614, 13.91], [0.953, 3.421, 11.181], [0.71, 5.501, 18.171], [0.159, 7.266, 15.933], [2.851, 10.185, 13.314], [2.754, 7.693, 12.191], [1.208, 6.038, 15.459], [8.261, 0.996, 15.39]]}, "run_times": ["melt and quench of 2 cells with the learned potential PET-MAD, 64 runs (168 atoms): 2,280 to 5,525 s each on 4 vCPUs (AMD EPYC, Intel Xeon).", "r²SCAN relaxation, 128 runs (168 atoms): 89 to 735 s each on 16 vCPUs (AMD EPYC, Intel Xeon).", "HSE06 single point, 4 runs (168 atoms): 454 to 712 s each on 16 vCPUs (AMD EPYC)."]}